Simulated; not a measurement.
{"formula": "CsInH", "space_group": "R-3m", "property": "Bader charges", "method": {"name": "r²SCAN+rVV10, with Bader's analysis of the density", "program": "our DFT code", "known_error": "In our tests on over 100 crystals, our DFT code's and VASP's mean charges of an element differed by 0.01 e in the median, and by about 0.3 e at most, in perchlorates, where our DFT code's match a calculation with all the electrons."}, "notes": ["A Bader charge is not an oxidation state: in a salt it's usually smaller, and in an alloy it also counts how the atoms share the space.", "Our own script averages the atoms' charges, and gives any maximum of the density on a bond between two like atoms of a non-metal or metalloid to those atoms.", "Electrons between the atoms, as in an electride, count as an atom's unless the density has a maximum there."], "caution": "The crystal's structure or ground state is in some doubt; see the notes after the results.", "values": {"mean_charges_e": {"Cs": 0.71, "In": -0.13, "H": -0.58}, "mean_basin_volumes_Å3": {"Cs": 39.8, "In": 33.8, "H": 13.6}}, "structure": {"cell": {"a": 5.248, "c": 22.951}, "sites": [["Cs", "6c", 0, 0, 0.1038], ["In", "6c", 0, 0, 0.3251], ["H", "6c", 0, 0, 0.2419]], "relaxed_in": "r²SCAN+rVV10", "starting_structure": "a calculated one from the Alexandria database"}, "ground_state": {"method": "r²SCAN+rVV10", "program": "our DFT code", "energy_above_hull_meV_per_atom": 0, "magnetic_order": "none"}, "notes_on_the_results": {"notes": ["The basins leave out 4% of the cell, where the density is under 0.001 electrons per bohr³.", "The remaining notes are on the crystal's structure and ground state.", "The ground state's bands, in r²SCAN+rVV10, touch or overlap only slightly, and that functional can close a real gap."]}, "run_times": {"this_property": ["Our DFT code, r²SCAN+rVV10 single point with Bader charges (6 atoms, 500 k-points): 26 s on 4 vCPUs (Intel Xeon)."]}}